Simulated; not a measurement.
{"formula": "Ca2PdPt3As4", "space_group": "P-4m2", "property": "electric field gradients and quadrupole couplings", "method": {"name": "r²SCAN", "program": "dft", "known_error": "In our tests on 74 crystals, 83 quadrupole couplings of various elements lay typically 10% from the measured ones, and within 25% four times in five, though small ones can be far off."}, "notes": ["The gradients are for atoms at rest. Vzz is the tensor's principal value of largest size. A coupling is the size of eQVzz/h, for the isotope's tabulated quadrupole moment Q (Stone, IAEA, INDC(NDS)-0833, 2021). A site's number counts its element's sites in the structure's order.", "Spin–orbit coupling is left out, which can move the gradients at and beside Pt. In our tests it moved some heavy elements' by next to nothing, and Bi's in Bi₂Se₃ by over half."], "caution": "Some of these results are doubtful; see the notes after them.", "structure": {"cell": {"a": 4.386, "c": 9.985}, "sites": [["Ca", "2g", 0, 0.5, 0.2477], ["Pd", "1a", 0, 0, 0], ["Pt", "1b", 0.5, 0.5, 0], ["Pt", "2g", 0, 0.5, 0.623], ["As", "1c", 0.5, 0.5, 0.5], ["As", "1d", 0, 0, 0.5], ["As", "2g", 0, 0.5, 0.8665]], "relaxed_in": "r²SCAN", "starting_structure": "a calculated one from the Alexandria database"}, "values": {"sites": {"Ca": {"Vzz_1e21_V_per_m2": -0.24, "asymmetry": 0.72, "isotope": "43Ca", "quadrupole_coupling_size_MHz": 0.24, "highest_NQR_line_MHz": 0.049}, "Pd": {"Vzz_1e21_V_per_m2": null}, "Pt1": {"Vzz_1e21_V_per_m2": null}, "Pt2": {"Vzz_1e21_V_per_m2": null}, "As1": {"Vzz_1e21_V_per_m2": -6.39, "asymmetry": 0.0, "Vzz_axis": "along c", "isotope": "75As", "quadrupole_coupling_size_MHz": 48.0, "highest_NQR_line_MHz": 24.0}, "As2": {"Vzz_1e21_V_per_m2": -6.21, "asymmetry": 0.0, "Vzz_axis": "along c", "isotope": "75As", "quadrupole_coupling_size_MHz": 46.7, "highest_NQR_line_MHz": 23.3}, "As3": {"Vzz_1e21_V_per_m2": -2.11, "asymmetry": 0.56, "Vzz_axis": "at right angles to c", "isotope": "75As", "quadrupole_coupling_size_MHz": 15.9, "highest_NQR_line_MHz": 8.34}}}, "ground_state": {"method": "r²SCAN", "program": "dft", "energy_above_hull_meV_per_atom": 98, "magnetic_order": "none"}, "notes_on_the_results": {"notes": ["In 10²¹ V/m², Vzz comes out as +0.73 (asymmetry 0.00) at Pd, −4.28 (asymmetry 0.00) at Pt1 and −4.49 (asymmetry 0.04) at Pt2. That isn't given as a value, since it's what is left of large parts that cancel, on which our codes have disagreed.", "By Löwdin's projections, As1's p orbital along the axis of Vzz holds 1.29 electrons, and the two across it 1.13 each on average; As2's p orbital along the axis of Vzz holds 1.29 electrons, and the two across it 1.13 each on average; As3's p orbital along the axis of Vzz holds 1.28 electrons, and the two across it 1.23 each on average. These counts move charge from anions to cations, so they compare only between sites with like neighbours, and to about 0.03 electron. In our tests an imbalance of under 0.2 electron followed the gradient poorly.", "At Ca, a coarser mesh of k-points may change the gradient by up to a quarter, or by 0.04 × 10²¹ V/m² where it is small."]}, "run_times": {"this_property": ["r²SCAN single point with electric field gradients (10 atoms, 2,028 k-points): 28 s on 16 vCPUs (AMD EPYC).", "r²SCAN single point with electric field gradients (10 atoms, 968 k-points): 53 s on 4 vCPUs (AMD EPYC).", "r²SCAN single point (10 atoms, 486 k-points): 37 s on 4 vCPUs (AMD EPYC).", "Together these used 13 vCPU-minutes."]}}